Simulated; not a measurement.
{"formula": "YCu2Ga3", "space_group": "C2/m", "property": "orbital make-up of the electronic states", "method": {"name": "r²SCAN, with Löwdin's projections of the states", "program": "our DFT code", "known_error": "In our tests on 61 crystals, our DFT code and VASP agreed within 0.05 eV on a centre and 1 point on a share nine times in ten, but another choice of orbitals often changes a share by 10 to 60% of itself, and typically moves a centre by 0.1 eV, or by 0.3 for an early metal's d and 0.7 for a metal's p."}, "notes": ["Our DFT code projects the states on free atoms' orbitals, made orthogonal by Löwdin's method, and our own script averages over energy, so counts and shares are approximate.", "A shell's centre is the mean energy of the middle 80% of its filled states, over all its element's atoms, and its marks are the means around their 10% and 90% points. Its count includes its share of the bonds, so a formally empty shell has one too.", "Energies are from the Fermi level, and states are counted down to −12 eV, or −17 for Y 4d, Ga 4s and Ga 4p. A shell may have gaps between its marks, so its centre is a mean and needn't be a level. Weight in a distant band can pull a mark far out, and the centre too.", "Densities of states are of both spins, and are converged to about 5%, except beside narrow peaks and in dips. Those at the Fermi level are averaged over about 0.1 eV, so beside a steep edge they take in its tail.", "The rest of the states lies in shells that aren't named, such as most elements' outer s, or in no orbital, as between the atoms. Most metals' empty p shells aren't projected on, so their neighbours' counts and shares take in part of that weight.", "The d shell of Y is wide enough to take in part of the neighbours' states, so its weight in the filled states and at the Fermi level can be too high."], "structure": {"cell": {"a": 15.972, "b": 4.025, "c": 9.571, "beta": 104.38}, "sites": [["Y", "2a", 0, 0, 0], ["Y", "4i", 0.1536, 0, 0.705], ["Cu", "4i", 0.2061, 0, 0.0862], ["Cu", "4i", 0.3532, 0, 0.5462], ["Cu", "4i", 0.489, 0, 0.2354], ["Ga", "2d", 0, 0.5, 0.5], ["Ga", "4i", 0.051, 0, 0.3557], ["Ga", "4i", 0.2188, 0, 0.3628], ["Ga", "4i", 0.3538, 0, 0.0613], ["Ga", "4i", 0.3647, 0, 0.8088]], "relaxed_in": "r²SCAN", "starting_structure": "a calculated one from the Alexandria database"}, "values": {"filled_shells": {"Y 4d": {"electrons_per_atom": 2.1, "centre_eV": -2.42, "lower_mark_eV": -6.9, "upper_mark_eV": -0.4}, "Cu 3d": {"electrons_per_atom": 9.7, "centre_eV": -3.62, "lower_mark_eV": -4.5, "upper_mark_eV": -2.6}, "Ga 4s": {"electrons_per_atom": 1.1, "centre_eV": -6.88, "lower_mark_eV": -10.1, "upper_mark_eV": -2.1}, "Ga 4p": {"electrons_per_atom": 2.4, "centre_eV": -3.49, "lower_mark_eV": -8.1, "upper_mark_eV": -0.7}}, "states_at_the_fermi_level_per_eV_per_atom": 0.26, "mean_states_per_eV_per_atom_in_ranges_from_the_fermi_level": {"−1.5 to 0 eV": 0.4, "−0.3 to 0 eV": 0.29, "0 to 0.3 eV": 0.29, "0 to 1.5 eV": 0.24}, "shares_at_the_fermi_level_percent": {"Ga 4p": 42, "Y 4d": 35, "Cu 3d": 10, "Ga 4s": 6, "the rest": 7}, "states_at_the_fermi_level_per_eV_per_atom_of_its_element": {"Y 4d": 0.55, "Cu 3d": 0.082, "Ga 4s": 0.03, "Ga 4p": 0.22}}, "ground_state": {"method": "r²SCAN", "program": "our DFT code", "energy_above_hull_meV_per_atom": 34, "magnetic_order": "none"}, "notes_on_the_results": {"notes": ["Within 1.5 eV of the Fermi level the density of states, per eV and atom and averaged over about 0.1 eV, is highest (0.50) at the lower end of that range. Within 1.5 eV of the Fermi level it is lowest (0.15) at +1.20 eV."]}, "run_times": {"this_property": ["Our DFT code, r²SCAN single point with density of states (18 atoms, 324 k-points, 2,023-point k-mesh for the density of states): 2.0 min on 16 vCPUs (AMD EPYC)."]}}